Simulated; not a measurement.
{"formula": "ScCo3As2", "space_group": "C2/m", "property": "magnetic ground state among collinear orders", "method": {"name": "r²SCAN", "program": "dft", "known_error": "On metals of V to Ni other than oxides and halides in our tests, it told rightly whether a magnet has a net moment or is an antiferromagnet in 82 of 96, made strong magnets' net moments 14% too large on average, and gave moments to 13 of 22 that have no magnetic order. Its competing phases and elements may have used any of our builds. Put on one zero, their energies agreed within 0.13 meV per atom in nine of ten, but about one magnetic run in fifty ended in another state."}, "notes": ["The moments are spins alone, and a site's is that within a sphere whose radius is about 0.4 of its atom's shortest bond.", "A label such as Sc1 counts that element's sites, in the structure's order.", "The polarisation is averaged over about 0.1 eV.", "Moments that are too large can reverse the polarisation's sign, as they do in iron.", "r²SCAN puts the magnetic metals Cr, Fe and Co too low in energy beside many of their compounds, so one that has been made can seem unstable, most of all where that element is among its competing phases.", "In our tests r²SCAN made most magnetic metals' net moments too large, a few by over half. A weak moment can be several times too large, and even a large one may not be real."], "caution": "Some of these results are doubtful; see the notes after them.", "structure": {"cell": {"a": 15.108, "b": 3.685, "c": 9.166, "beta": 107.32}, "sites": [["Sc", "2a", 0, 0, 0], ["Sc", "4i", 0.1567, 0, 0.6954], ["Co", "2d", 0, 0.5, 0.5], ["Co", "4i", 0.0422, 0, 0.3329], ["Co", "4i", 0.2146, 0, 0.3906], ["Co", "4i", 0.3184, 0, 0.0315], ["Co", "4i", 0.3822, 0, 0.7984], ["As", "4i", 0.1962, 0, 0.1332], ["As", "4i", 0.3599, 0, 0.5408], ["As", "4i", 0.459, 0, 0.2149]], "relaxed_in": "r²SCAN", "starting_structure": "a calculated one from the Alexandria database"}, "values": {"magnetic_order": "ferrimagnetic", "kind_of_order_is_decided_in_this_method": false, "net_moment_μB_per_formula_unit": 0.22, "magnetisation_T": 0.032, "site_moments_μB": {"Sc1": -0.07, "Co1": -0.7, "Co2": 0.44, "Co3": 0.62, "Co4": -0.79, "Co5": 0.55}, "spin_polarisation_at_fermi_level_percent": 28, "list_of_orders": [{"order": "the ground state's order (spins opposed in all of the Co4–Co5 pairs at 2.59 Å, all of the Co1–Co2 pairs at 2.59 Å and none of the Co2–Co5 pairs at 2.64 Å)", "energy_meV_per_magnetic_atom": 0}, {"order": "spins opposed in all of the Co4–Co5 pairs at 2.59 Å, half of the Co1–Co2 pairs at 2.59 Å and half of the Co2–Co5 pairs at 2.64 Å", "energy_meV_per_magnetic_atom": 1.8}, {"order": "spins opposed in none of the Co4–Co5 pairs at 2.59 Å, all of the Co1–Co2 pairs at 2.59 Å and none of the Co2–Co5 pairs at 2.64 Å (0.2 to 0.7 μB on Co)", "energy_meV_per_magnetic_atom": 4.5}]}, "ground_state": {"method": "r²SCAN", "program": "dft", "energy_above_hull_meV_per_atom": 105}, "notes_on_the_results": {"notes": ["Another order lies about as low in the rougher runs, and the net moment is small, so the kind of order isn't decided.", "By their coarse meshes of k-points, the list's energies can be several meV off.", "Spins are parallel out to 2.50 Å, and opposed in all of the Co4–Co5 pairs at 2.59 Å and in all of the Co1–Co2 pairs at 2.59 Å.", "This is the lowest state found from 52 collinear starts. The list's distances and energies, per Co, are from rougher runs with fewer k-points, on the structure relaxed from parallel spins. Some spins of a parallel start turned over by themselves, so there is no relaxed parallel state to compare with. The list leaves out further states, from +4.9 up."]}}